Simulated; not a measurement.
{"formula": "Cd4TeSe2S", "space_group": "I-42m", "property": "large polarons", "method": {"name": "r²SCAN+rVV10, by Fröhlich's model and Feynman's solution of it, from the band masses, the Born charges and the vibrations at Γ, with the response to a field in r²SCAN", "program": "dft", "known_error": "In our tests on six simple semiconductors and halides, the electrons' coupling lay within 20% of the value that follows from measurements in five (listed by Devreese, arXiv:cond-mat/0004497) and was half of it in CuCl (whose measured phonon we took from memory), and holes, edges of d or f bands and compounds of Pb, Bi or Po weren't tested."}, "notes": ["Spin–orbit coupling is left out. Where an edge is made of the levels of Te or Se, other than s levels, it can change that carrier's mass severalfold, and the other values change with the mass.", "Masses are in electron masses, at the polar phonons' energy from each band edge, and α is the Fröhlich coupling. The model leaves out short-range forces, which can trap a carrier whatever its α.", "The remaining notes are on the crystal's structure and ground state.", "Without spin–orbit coupling, a narrow gap in r²SCAN+rVV10 of a compound of Sb, Te, Hg or Tl can be too wide as well as too narrow.", "With spin–orbit coupling a gap in r²SCAN+rVV10 is usually too narrow, so it needn't be nearer the real one than the gap without."], "caution": "Some of these results are doubtful; see the notes after them.", "structure": {"cell": {"a": 6.148, "c": 12.239}, "sites": [["Cd", "8i", 0.2318, 0.2318, 0.3734], ["Te", "2a", 0, 0, 0], ["Se", "4d", 0, 0.5, 0.25], ["S", "2b", 0, 0, 0.5]], "relaxed_in": "r²SCAN+rVV10", "starting_structure": "a calculated one from the Alexandria database"}, "values": {"electron_frohlich_coupling": 0.38, "electron_polaron_binding_meV": 10, "electron_polaron_mass_m_e": 0.11, "hole_frohlich_coupling": 0.845, "hole_polaron_binding_meV": 23, "hole_polaron_mass_m_e": 0.64, "mean_longitudinal_polar_phonon_meV": 27}, "ground_state": {"method": "r²SCAN+rVV10", "program": "dft", "energy_above_hull_meV_per_atom": 11, "magnetic_order": "none"}, "notes_on_the_results": {"notes": ["ε∞ is 6.57 and ε₀ is 10.0, and 1/ε∞ − 1/ε₀, as a mean over directions, is 0.0521. The longitudinal polar modes that screen most lie between 23 and 35 meV.", "Electrons, at Γ: the conductivity mass is 0.10, and α uses ⟨√m⟩² = 0.10. Summed over the polar modes, α is 0.38, and with a mean phonon of 27 meV the length √(ħ/2mω) is 37.4 Å. The polaron is bound by 10.1 meV, and its mass is 0.11.", "Holes, at Γ: the conductivity mass is 0.53, and α uses ⟨√m⟩² = 0.50. Summed over the polar modes, α is 0.84, and with a mean phonon of 27 meV the length √(ħ/2mω) is 16.8 Å. The polaron is bound by 22.7 meV, and its mass is 0.64. With the band's anisotropy, the coupling adds to the polaron's mass, to first order, as α = 1.01 would in a round band. By direction and band, the masses run from about 0.10 to 0.80 or more, so one mass stands for them only roughly.", "Each band within 0.12 eV of an edge is calculated out to 0.4 Å⁻¹ from it, and interpolated smoothly between the calculated directions. The conductivity mass is from the carriers' mean squared speed in those bands, by Boltzmann's weights. Their kT is set to two fifths of the phonons' energy, so that a parabolic band's current would be carried at that energy.", "For the coupling and the range of masses, a band is taken as a parabola in each direction, which understates α and the polaron's mass where it flattens further out. Where it doesn't reach the phonons' energy, the parabola is fitted where it comes nearest to that, and is rough. In the coupling, a split-off band counts by its Boltzmann factor at 300 K, or is left out if it's over 0.04 eV away and flat in some direction. A polaron's mass is the conductivity mass times the factor that Feynman's whole solution gives for the ellipsoid that best fits its band.", "With so narrow a calculated gap, ε∞ and a light band's mass can be far off, and the polarons' values with them."]}, "run_times": {"this_property": ["r²SCAN+rVV10 finite-difference Γ-point phonons with their ground state (8 atoms, 5×5×5 k-mesh): 73 s on 16 vCPUs (AMD EPYC).", "r²SCAN DFPT permittivity and Born charges with their ground state (8 atoms, 5×5×5 k-mesh, 7×7×7 k-mesh for the density and further k-points of its own for the field's response): 88 s on 16 vCPUs (AMD EPYC).", "r²SCAN+rVV10 single point with band energies (8 atoms, 36 k-points, bands at 49 k-points): 18 s on 4 vCPUs (AMD EPYC).", "Together these used 44 vCPU-minutes."]}}